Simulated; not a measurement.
{"formula": "BaPtGe3", "space_group": "I4mm", "property": "Bader charges", "method": {"name": "r²SCAN, with Bader's analysis of the density", "program": "our DFT code", "known_error": "In our tests on over 100 crystals, our DFT code's and VASP's mean charges of an element differed by 0.01 e in the median, and by about 0.3 e at most, in perchlorates, where our DFT code's match a calculation with all the electrons."}, "notes": ["Sites are numbered by element in the order of the structure's list, and are given only where an element's atoms differ by 0.05 e or more.", "A Bader charge is not an oxidation state: in a salt it's usually smaller, and in an alloy it also counts how the atoms share the space.", "Our own script averages the atoms' charges, and gives any maximum of the density on a bond between two like atoms of a non-metal or metalloid to those atoms.", "Electrons between the atoms, as in an electride, count as an atom's unless the density has a maximum there.", "The values leave out spin–orbit coupling."], "values": {"mean_charges_e": {"Ba": 1.27, "Pt": -1.09, "Ge": -0.06}, "charges_of_unlike_sites_e": {"Ge1": -0.26, "Ge2": 0.04}, "mean_basin_volumes_Å3": {"Ba": 24.3, "Pt": 24.6, "Ge": 19.8}}, "structure": {"cell": {"a": 4.588, "c": 10.291}, "sites": [["Ba", "2a", 0, 0, 0], ["Pt", "2a", 0, 0, 0.3507], ["Ge", "2a", 0, 0, 0.5993], ["Ge", "4b", 0, 0.5, 0.2453]], "relaxed_in": "r²SCAN", "starting_structure": "a measured one from the Crystallography Open Database"}, "ground_state": {"method": "r²SCAN", "program": "our DFT code", "energy_above_hull_meV_per_atom": 0, "magnetic_order": "none"}, "run_times": {"this_property": ["Our DFT code, r²SCAN single point with Bader charges (5 atoms, 864 k-points): 16 s on 4 vCPUs (AMD EPYC)."]}}